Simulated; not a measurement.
{"title": "Selective deposition: MoO₂Cl₂ [dichlorodioxomolybdenum] on a layer of the inhibitor SiMe₃(NMe₂) [(dimethylamino)trimethylsilane] on β-Si₃N₄(0001) with 6.0 OH and 6.0 NH per nm²", "layer": {"each_molecule_binds_by": "SiMe₃(NMe₂) + H* → SiC₃H₉* + C₂H₇N", "molecules_in_the_full_cell": 3, "molecules_per_nm2": 2.0, "note": "The layer is taken as given here, whether or not it would form and last at a process's temperature."}, "notation": "A star marks what is bound to the surface, and an inhibitor's group is written as its formula in square brackets.", "series": [{"series": "Selective deposition: MoO₂Cl₂ [dichlorodioxomolybdenum] on a layer of SiMe₃(NMe₂) [(dimethylamino)trimethylsilane] on each surface", "what_changes": "the surface"}, {"series": "Selective deposition: each precursor on a layer of SiMe₃(NMe₂) [(dimethylamino)trimethylsilane] on β-Si₃N₄(0001) with 6.0 OH and 6.0 NH per nm²", "what_changes": "the precursor"}, {"series": "Selective deposition: MoO₂Cl₂ [dichlorodioxomolybdenum] on a layer of each inhibitor on β-Si₃N₄(0001) with 6.0 OH and 6.0 NH per nm²", "what_changes": "the inhibitor"}], "method": {"slab": "The slab was cut from the bulk crystal, with five atomic planes. Its lowest layers are held at the bulk's places, and their cut bonds are capped with H. Its top was annealed with the learned potential PET-MAD-S 1.6, and r²SCAN+rVV10 then chose among several forms. Learned potentials proposed the layer's packing. For this record DFT relaxed all but the 60 held atoms of the slab's 186 (Si₄₈C₉H₆₀N₆₀O₉), in a periodic cell of 13.16 by 13.16 Å at 120° (1.50 nm²) that is 27.5 Å high. Those atoms and that height are the full layer's.", "dft": "Plane-wave PAW DFT, with a cutoff of 540 eV (around which the plane waves fade out), the Γ point alone, Gaussian smearing of 0.01 eV and a dipole correction. Each gas is one molecule in a box, at the same cutoff. Structures were converged on r²SCAN+rVV10's own forces, to 0.05 eV/Å, or at worst 0.1, unless a doubt says otherwise, by our optimiser, in which a learned potential only chooses the next point. Each energy is then a single point with a search for lower electronic states, magnetic ones included. The values in HSE06-D3(BJ), optB88-vdW and rev-vdW-DF2 are such single points on r²SCAN+rVV10's structures, and not those methods' own minima or saddles.", "search": "The structures were proposed by the potential PET-MAD (PET-MAD-S 1.6, learned from r²SCAN without spin), with D3(BJ) added. For binding, the whole precursor was dropped on the layer from up to 30 starts, and the lowest were briefly annealed with the layer. A reaction's own start counts as bound too, unless the potential's way in to it has a hump that would hinder it. A lower start behind such a hump is noted, or listed as a reaction if it binds by over 1.8 eV. Each search's energies count from the lowest, in DFT, of a few forms of the layer alone, among them any lower one that it had itself made. These reactions were searched, unless a note says otherwise: up to three sorts with the face itself, at the roomiest places that the layer leaves, and the likeliest of a few sorts of attack on the inhibitor. For each, the precursor was lowered into the layer from up to 30 starts, held with its bonds half made, and annealed. The lowest structures were climbed to saddles, or scanned along those bonds. Where the top was low, the precursor was also drawn back out by stages, to look for a higher point on its way in. DFT then converged the best path's top and its products, but didn't follow the path between them. A saddle has a negative curvature in DFT along the reacting bonds, and may have soft unstable motions besides. Where none was reached, the top is a structure that springs held, without the springs' energy, which can lie above or below the true saddle. Where the way in has a top too, the values are for the one whose free energy at 500 K is estimated to be higher, and each rate takes whichever is higher by its own method and temperature. A second learned potential also annealed some of the best structures, and its structure is used where DFT found that clearly lower. A lower pose or path, or another reaction altogether, may exist.", "states": "All of these are r²SCAN+rVV10's, unless a key names another method. An atom's number is its place in the cell, and a bonded neighbour is any atom within about 1.3 times the sum of the covalent radii, which at a saddle can be a mere contact. Energies count from the surface before the step, with any arriving gas far away. Atoms' moments are Hirshfeld's. A slab's gap and edges are those of the whole thin slab at its k-points, surface states and underside included, so they aren't the material's own. The dipole is the whole cell's, and is positive where its positive end is on top. The room above a site is the mean distance to the inhibitors' nearest heavy atom from points 1.5, 3 and 4.5 Å above it, each counted up to 6 Å. Positions are those of the precursor and the atoms that hold it, with the vacuum along +z.", "rates": "Rates are by transition-state theory, from each named method's energies on r²SCAN+rVV10's structures, with a value for each temperature. The spread is the range of the methods' logarithms. rev-vdW-DF2 and optB88-vdW are close kin, so their agreement shows little. Gases are ideal, with their translation, rigid rotation, symmetry number and spin. Calculated vibrations are r²SCAN+rVV10's harmonic ones, of the whole molecule and of the surface's light atoms that it engages. A small imaginary one counts as real, and any under 50 cm⁻¹ is raised to that. Estimated vibrations come from a rule of ours, which turns a gas's rigid motions into soft vibrations and is fitted to calculated ones, so their prefactors are only typical ones. On 919 calculated states, most of them outside that fit, it misses the free energy's thermal part by 12% on average (about 13-fold in a rate at 280 °C), and by far more with bulky ligands, so it's shifted to match a like calculated state where there is one. Every site is taken to cover 0.2 nm², to match the calculated one, to ignore its neighbours and to trap each molecule that strikes it while it's empty. Desorption follows from that by detailed balance. “At once” marks a constant over kT/h, about 10¹³ s⁻¹, where this theory fails and no spread is given. A reaction's rate is how fast an unreacted site is converted for good, if that were its only reaction. A product can fall back until its by-product leaves, or until a further step uses it up, which is assumed to take a second. Only the time that a site spends unreacted is counted, so a rate can exceed that step's. The rate includes the wait for a molecule, so it can't exceed the collisions, and methods that all reach that limit may still differ on the barrier. Tunnelling, other conformers and a weakly bound molecule's free gliding are left out, so the spread isn't the whole error. These are single steps on an ideal face, and not rates of growth."}, "known_errors": ["This method's transition states missed our check against measurements: r²SCAN+rVV10 put 18 of 19, mostly of small molecules on silicon and metals, lower against the gas than experiments do, and was off by 0.38 eV on average (76% of their mean size, or 3.7 decades in a rate at 250 °C), and rev-vdW-DF2 by 0.30 eV (59%). A second check judged r²SCAN+rVV10's mean errors by pass marks that we fixed beforehand. Its measurements are mostly of small molecules, and its desorptions mostly of weakly bound ones, near 200 K. The 55 free-energy barriers to desorption from metals were 22% off, mostly too high, which passes, but is no better than guessing one value for all (rev-vdW-DF2 was 30% off, mostly too low, and misses). Without Au and Ag r²SCAN+rVV10's error is 32%, which would miss. The 31 on bare oxides and graphite were 18% off, which passes (rev-vdW-DF2 was 29% off, and misses). The 20 prefactors of desorption were 1.5 decades off, mostly too high, which only just passes, but is no better than guessing one value for all. The 16 free-energy barriers to a first reaction on metals were 26% off, mostly too low, which misses (rev-vdW-DF2 was 26% off, mostly too low, and misses). The 14 free-energy barriers to a layer's decomposition on metals were 51% off, mostly too high, which misses, and is no better than guessing one value for all (rev-vdW-DF2 was 50% off, and misses). The worst was four times too high, in a perfect layer that left its fragments no free site, and 3 more layers gave no value. The 10 chances that a precursor reacts at a collision were 4.2 decades off, too high in 8, which misses, and is no better than guessing one value for all (rev-vdW-DF2 was 4.0 decades off, too high in 8, and misses). About half of those references are our estimates from the dose that saturates a face, whereas the calculation is for its best site. The 12 chances that H₂ or CH₄ reacts at a collision with a metal were 1.6 decades off, too high in 12, which passes (rev-vdW-DF2 was 1.0 decades off, too high in 10, and passes). The 43 full layers' densities were 27% off, which misses. On metals the outcome was right for 42 of 43 molecules that react on heating, and 18 of 27 that leave whole, which misses. Another 5 of its slowest cases hadn't ended. No rate was checked for a precursor of Mo, Ru or Hf, on a native oxide, or for any precursor on a layer.", "The layer is one packing in a small periodic cell, on an ideal slab, and a missing molecule repeats in every cell. A real layer has a range of gaps, and boundaries and dirt, and can spread aside to make room. A co-reactant can also change it, as by hydrolysing a silane's remaining ligands. So these numbers don't say whether a real film grows. No barrier in a layer has been checked against a measurement.", "Forty cases on layers were searched again, from another seed and with twice the effort. In r²SCAN+rVV10, 76 bound states moved by 0.06 eV on average (5% of the binding), and three were lower by 0.2 to 0.9 eV. 126 reactions' tops moved by 0.15 eV (13% of their mean distance from the gas's level): 12 were lower by 0.2 to 1.3 eV, and 14 higher by 0.2 to 1.0. So the fastest rate at 250 °C moved over a hundredfold on 17 of 75 faces. Both searches share their potentials and their rules for sites, and can miss the same path.", "Outside the rates, energies are electronic ones, extrapolated to no smearing, with no zero-point, thermal or entropy terms and no spin–orbit coupling. They hold for this slab and coverage, and the slab's size wasn't varied for this case.", "These are calculated steps on ideal slabs, and no forecast of whether or where a film grows, even where the methods agree. A rule that we built on such steps called 22 of 50 published cases of selective deposition rightly (44%), where always saying “no selectivity” gets 25.", "The hydroxylated Si₃N₄ slab isn't in its lowest form. The values here count from the slab as it was prepared, unless they say otherwise."], "on_the_full_layer": {"the_layer_alone": {"room_above_the_roomiest_site_Å": 3.5, "gap_eV": {"r²SCAN+rVV10": 4.68, "HSE06-D3(BJ)": 5.07}, "band_edges_from_the_vacuum_eV": {"r²SCAN+rVV10": {"highest_filled": -5.5, "lowest_empty": -0.82}, "HSE06-D3(BJ)": {"highest_filled": -6.12, "lowest_empty": -1.05}}, "dipole_e_Å": -0.29}, "binding": {"value": {"quantity": "adsorption energy of the whole precursor, which is negative where it binds", "eV": {"r²SCAN+rVV10": -0.4, "HSE06-D3(BJ)": -0.5, "optB88-vdW": -0.47, "rev-vdW-DF2": -0.29}, "agreement": "The slab's 4 methods with dispersion agree on the sign, and span 0.21 eV, or 53% of r²SCAN+rVV10's value."}, "held_by": "no bond or hydrogen bond, going by distances", "shortest_distances_Å": {"its Mo to an inhibitor's H": 3.23}, "height_of_its_Mo_above_the_undisturbed_layer's_highest_heavy_atom_Å": 2.0, "bader_charge_of_the_bound_molecule_e": -0.01}, "reactions": [{"sort": "exchange of its Cl with the face's O–H", "equation": "O–H* + MoO₂Cl₂ → O–MoO₂Cl* + HCl"}, {"sort": "an attack across the Si–O bond that anchors the inhibitor", "equation": "O–[C₃H₉Si]* + MoO₂Cl₂ → O–MoOCl₂(O[C₃H₉Si])*", "outcome": "DFT converged a saddle, which in the learned potential leads from the whole precursor to the products. On the way in between the inhibitors, the potential found no hump that lay above both its own top of the reaction and a level 1.1 eV under the gas.", "values": [{"quantity": "energy of the saddle, from the layer and the gas apart", "eV": {"r²SCAN+rVV10": 1.96, "HSE06-D3(BJ)": 2.1, "optB88-vdW": 1.73, "rev-vdW-DF2": 1.93}, "agreement": "The slab's 4 methods with dispersion agree on the sign, and span 0.37 eV, or 19% of r²SCAN+rVV10's value."}, {"quantity": "barrier, from the bound precursor to the saddle", "eV": {"r²SCAN+rVV10": 2.36, "HSE06-D3(BJ)": 2.6, "optB88-vdW": 2.2, "rev-vdW-DF2": 2.22}, "agreement": "The slab's 4 methods with dispersion span 0.40 eV, or 17% of r²SCAN+rVV10's value."}, {"quantity": "reaction energy with all the products on the surface, from the layer and the gas apart", "eV": {"r²SCAN+rVV10": -0.36, "HSE06-D3(BJ)": -0.39, "optB88-vdW": -0.35, "rev-vdW-DF2": -0.14}, "agreement": "The slab's 4 methods with dispersion agree on the sign, and span 0.25 eV, or 69% of r²SCAN+rVV10's value."}], "states": [{"state": "the reaction's top", "energy_eV": 1.96, "lengths_Å": {"Si161–O188": 1.77, "Mo187–O140": 3.7, "Si161–O140": 2.48}, "height_of_its_Mo_above_the_undisturbed_layer's_highest_heavy_atom_Å": 0.4, "bonded_neighbours_Å": {"O140": "Si89 1.58", "Si161": "O188 1.77, C166 1.85, C170 1.86, C162 1.89", "Mo187": "O189 1.66, O188 1.77, Cl191 2.23, Cl190 2.24", "O188": "Mo187 1.77, Si161 1.77"}, "bader_charges_e": {"O140": -1.57, "Si161": 3.01, "Mo187": 2.44, "O188": -1.13}, "moments_muB": {"cell": 0.0, "Mo187": 0.18}, "gap_eV": {"r²SCAN+rVV10": 0.02, "HSE06-D3(BJ)": 0.12}, "dipole_e_Å": -0.09}, {"state": "the products on the surface", "energy_eV": -0.36, "lengths_Å": {"Si161–O188": 1.7, "Mo187–O140": 1.85, "Si161–O140": 4.38}, "height_of_its_Mo_above_the_undisturbed_layer's_highest_heavy_atom_Å": -0.3, "bonded_neighbours_Å": {"O140": "Si89 1.67, Mo187 1.85", "Si161": "O188 1.70, C170 1.85, C166 1.85, C162 1.86", "Mo187": "O189 1.66, O188 1.84, O140 1.85, Cl190 2.35, Cl191 2.37", "O188": "Si161 1.70, Mo187 1.84"}, "bader_charges_e": {"O140": -1.33, "Si161": 3.03, "Mo187": 2.63, "O188": -1.27}, "gap_eV": {"r²SCAN+rVV10": 0.96, "HSE06-D3(BJ)": 1.85}, "dipole_e_Å": -0.47}]}], "rates": {"celsius": [250, 400, 550], "gas_pressure_Pa": 10, "log10_collisions_with_a_site_per_second": [4.2, 4.2, 4.1], "the_whole_molecule": {"vibrations": "estimated", "entropy_of_adsorption_J_per_mol_K_at_400_C_and_1_bar": -163, "desorption": {"log10_rate_constant_per_second": {"r²SCAN+rVV10": ["at once", "at once", "at once"], "rev-vdW-DF2": ["at once", "at once", "at once"], "optB88-vdW": ["at once", "at once", "at once"], "HSE06-D3(BJ)": [13.0, "at once", "at once"]}}, "log10_share_of_sites_taken_if_it_did_not_react": {"r²SCAN+rVV10": [-9.7, -10.3, -10.7], "rev-vdW-DF2": [-10.8, -11.2, -11.4], "optB88-vdW": [-9.1, -9.9, -10.3], "HSE06-D3(BJ)": [-8.8, -9.6, -10.1], "spread": [2.0, 1.6, 1.3]}}, "reactions": [{"equation": "O–H* + MoO₂Cl₂ → O–MoO₂Cl* + HCl"}, {"equation": "O–[C₃H₉Si]* + MoO₂Cl₂ → O–MoOCl₂(O[C₃H₉Si])*, where the inhibitor's group is in square brackets", "vibrations": "estimated", "over_its_transition_state_from_the_bound_molecule": {"log10_prefactor_per_second_at_400_C": 12.4, "log10_rate_constant_per_second": {"r²SCAN+rVV10": [-10.9, -5.8, -2.5], "rev-vdW-DF2": [-9.6, -4.7, -1.6], "optB88-vdW": [-9.4, -4.6, -1.5], "HSE06-D3(BJ)": [-13.3, -7.6, -3.9], "spread": [3.9, 3.0, 2.4]}}, "log10_rate_per_site_per_second_if_it_were_the_only_reaction": {"r²SCAN+rVV10": [-20.6, -16.1, -13.2], "rev-vdW-DF2": [-20.4, -15.9, -13.4], "optB88-vdW": [-18.5, -14.4, -12.1], "HSE06-D3(BJ)": [-22.0, -17.2, -14.1], "spread": [3.5, 2.8, 2.0]}}]}}, "on_the_layer_with_one_molecule_missing": {"the_layer_alone": {"room_above_the_roomiest_site_Å": 5.9, "gap_eV": {"r²SCAN+rVV10": 4.68, "HSE06-D3(BJ)": 5.07}, "band_edges_from_the_vacuum_eV": {"r²SCAN+rVV10": {"highest_filled": -5.59, "lowest_empty": -0.91}, "HSE06-D3(BJ)": {"highest_filled": -6.21, "lowest_empty": -1.14}}, "dipole_e_Å": -0.36}, "binding": {"value": {"quantity": "adsorption energy of the whole precursor, which is negative where it binds", "eV": {"r²SCAN+rVV10": -0.76, "HSE06-D3(BJ)": -0.87, "optB88-vdW": -0.77, "rev-vdW-DF2": -0.53}, "agreement": "The slab's 4 methods with dispersion agree on the sign, and span 0.34 eV, or 45% of r²SCAN+rVV10's value."}, "held_by": "bonding of its Mo to the face's O, hydrogen bonding of its O to the face's H and hydrogen bonding of its Cl to the face's H", "shortest_distances_Å": {"its O to the face's H": 1.8, "its Mo to the face's O": 2.18}, "height_of_its_Mo_above_the_undisturbed_layer's_highest_heavy_atom_Å": -0.3, "bader_charge_of_the_bound_molecule_e": -0.1}, "reactions": [{"sort": "exchange of its Cl with the face's O–H", "equation": "O–H* + MoO₂Cl₂ → O–MoO₂Cl* + HCl", "outcome": "DFT converged a saddle, which in the learned potential leads from the whole precursor to the products. On the way in between the inhibitors, the potential found no hump that lay above both its own top of the reaction and a level 1.1 eV under the gas.", "values": [{"quantity": "energy of the saddle, from the layer and the gas apart", "eV": {"r²SCAN+rVV10": -0.04, "HSE06-D3(BJ)": -0.1, "optB88-vdW": -0.07, "rev-vdW-DF2": 0.15}, "agreement": "The slab's 4 methods with dispersion disagree on the sign, and span 0.25 eV, about a value near zero."}, {"quantity": "barrier, from the bound precursor to the saddle", "eV": {"r²SCAN+rVV10": 0.72, "HSE06-D3(BJ)": 0.77, "optB88-vdW": 0.7, "rev-vdW-DF2": 0.68}, "agreement": "The slab's 4 methods with dispersion span 0.09 eV, or 12% of r²SCAN+rVV10's value."}, {"quantity": "reaction energy with all the products on the surface, from the layer and the gas apart", "eV": {"r²SCAN+rVV10": -0.36, "HSE06-D3(BJ)": -0.48, "optB88-vdW": -0.42, "rev-vdW-DF2": -0.16}, "agreement": "The slab's 4 methods with dispersion agree on the sign, and span 0.32 eV, or 89% of r²SCAN+rVV10's value."}, {"quantity": "reaction energy with its last product in the gas, from the layer and the gas apart", "eV": {"r²SCAN+rVV10": -0.07, "HSE06-D3(BJ)": -0.22, "optB88-vdW": -0.17, "rev-vdW-DF2": 0.01}, "agreement": "The slab's 4 methods with dispersion lie on both sides of zero, and span 0.23 eV, about a value near zero."}], "states": [{"state": "the reaction's top", "energy_eV": -0.04, "lengths_Å": {"H142–Cl179": 1.49, "Mo175–O139": 1.94, "O139–H142": 1.28, "Mo175–Cl179": 2.86}, "height_of_its_Mo_above_the_undisturbed_layer's_highest_heavy_atom_Å": -0.4, "bonded_neighbours_Å": {"O139": "Si88 1.70, Mo175 1.94", "H142": "Cl179 1.49", "Mo175": "O176 1.68, O177 1.69, O139 1.94, Cl178 2.26, Cl179 2.86", "Cl179": "H142 1.49, Mo175 2.86"}, "bader_charges_e": {"O139": -1.36, "H142": 0.52, "Mo175": 2.58, "Cl179": -0.57}, "gap_eV": {"r²SCAN+rVV10": 1.39, "HSE06-D3(BJ)": 2.36}, "dipole_e_Å": -0.32}, {"state": "the products on the surface", "energy_eV": -0.36, "lengths_Å": {"H142–Cl179": 1.31, "Mo175–O139": 1.83, "O139–H142": 2.41, "Mo175–Cl179": 3.11}, "height_of_its_Mo_above_the_undisturbed_layer's_highest_heavy_atom_Å": -0.5, "bonded_neighbours_Å": {"O139": "Si88 1.67, Mo175 1.83", "H142": "Cl179 1.31", "Mo175": "O176 1.69, O177 1.70, O139 1.83, Cl178 2.26", "Cl179": "H142 1.31"}, "bader_charges_e": {"O139": -1.33, "H142": 0.37, "Mo175": 2.61, "Cl179": -0.37}, "gap_eV": {"r²SCAN+rVV10": 1.86, "HSE06-D3(BJ)": 2.76}, "dipole_e_Å": -0.33}, {"state": "the surface without what leaves", "energy_eV": -0.07, "lengths_Å": {"Mo175–O139": 1.82}, "height_of_its_Mo_above_the_undisturbed_layer's_highest_heavy_atom_Å": -0.6, "bonded_neighbours_Å": {"O139": "Si88 1.68, Mo175 1.82", "Mo175": "O176 1.69, O177 1.70, O139 1.82, Cl178 2.26"}, "bader_charges_e": {"O139": -1.3, "Mo175": 2.6}, "gap_eV": {"r²SCAN+rVV10": 1.63, "HSE06-D3(BJ)": 2.53}, "dipole_e_Å": -0.21}], "positions_Å": {"the reaction's top": "Si88 3.85 4.01 12.97; O139 4.32 4.83 14.38; H142 4.20 6.06 14.71; Mo175 4.99 4.33 16.13; O176 4.85 2.66 15.95; O177 6.65 4.63 16.20; Cl178 4.05 4.68 18.15; Cl179 4.38 7.10 15.76"}}, {"sort": "an attack across the Si–O bond that anchors the inhibitor", "equation": "O–[C₃H₉Si]* + MoO₂Cl₂ → O–MoOCl₂(O[C₃H₉Si])*"}], "rates": {"celsius": [250, 400, 550], "gas_pressure_Pa": 10, "log10_collisions_with_a_site_per_second": [4.2, 4.2, 4.1], "the_whole_molecule": {"vibrations": "estimated", "entropy_of_adsorption_J_per_mol_K_at_400_C_and_1_bar": -174, "desorption": {"log10_prefactor_per_second_at_400_C": 17.0, "arrhenius_activation_energy_eV_at_400_C": {"r²SCAN+rVV10": 0.76, "rev-vdW-DF2": 0.53, "optB88-vdW": 0.77, "HSE06-D3(BJ)": 0.87}, "log10_rate_constant_per_second": {"r²SCAN+rVV10": [9.7, 11.3, 12.3], "rev-vdW-DF2": [11.9, 13.0, "at once"], "optB88-vdW": [9.5, 11.2, 12.3], "HSE06-D3(BJ)": [8.6, 10.5, 11.7], "spread": [3.3, 2.5, null]}}, "log10_share_of_sites_taken_if_it_did_not_react": {"r²SCAN+rVV10": [-5.4, -7.2, -8.2], "rev-vdW-DF2": [-7.6, -8.9, -9.6], "optB88-vdW": [-5.3, -7.1, -8.2], "HSE06-D3(BJ)": [-4.4, -6.4, -7.6], "spread": [3.2, 2.5, 2.0]}}, "reactions": [{"equation": "O–H* + MoO₂Cl₂ → O–MoO₂Cl* + HCl", "vibrations": "calculated and estimated", "over_its_transition_state_from_the_bound_molecule": {"log10_prefactor_per_second_at_400_C": 13.2, "arrhenius_activation_energy_eV_at_400_C": {"r²SCAN+rVV10": 0.73, "rev-vdW-DF2": 0.68, "optB88-vdW": 0.71, "HSE06-D3(BJ)": 0.77}, "log10_rate_constant_per_second": {"r²SCAN+rVV10": [6.2, 7.8, 8.8], "rev-vdW-DF2": [6.6, 8.1, 9.0], "optB88-vdW": [6.4, 7.9, 8.9], "HSE06-D3(BJ)": [5.8, 7.5, 8.5], "spread": [0.8, 0.6, 0.5]}}, "log10_reverse_rate_constant_per_second": {"r²SCAN+rVV10": [9.6, 10.4, 10.9], "rev-vdW-DF2": [9.8, 10.5, 11.0], "optB88-vdW": [9.4, 10.2, 10.8], "HSE06-D3(BJ)": [9.2, 10.1, 10.6], "spread": [0.6, 0.4, 0.4]}, "desorption_of_its_by_product": {"log10_prefactor_per_second_at_400_C": 14.8, "arrhenius_activation_energy_eV_at_400_C": {"r²SCAN+rVV10": 0.28, "optB88-vdW": 0.24, "HSE06-D3(BJ)": 0.24}, "log10_rate_constant_per_second": {"r²SCAN+rVV10": [12.1, 12.7, 13.1], "rev-vdW-DF2": ["at once", "at once", "at once"], "optB88-vdW": [12.4, 13.0, "at once"], "HSE06-D3(BJ)": [12.4, 13.0, "at once"]}}, "log10_chance_that_a_colliding_molecule_reacts_before_it_leaves": {"r²SCAN+rVV10": [-3.4, -3.6, -3.6], "rev-vdW-DF2": [-5.2, -4.9, -4.7], "optB88-vdW": [-3.1, -3.3, -3.4], "HSE06-D3(BJ)": [-2.8, -3.1, -3.2], "spread": [2.4, 1.8, 1.5]}, "log10_rate_per_site_per_second_if_it_were_the_only_reaction": {"r²SCAN+rVV10": [0.8, 0.6, 0.5], "rev-vdW-DF2": [-1.0, -0.8, -0.6], "optB88-vdW": [1.1, 0.9, 0.8], "HSE06-D3(BJ)": [1.4, 1.1, 0.9], "spread": [2.4, 1.9, 1.5]}}, {"equation": "O–[C₃H₉Si]* + MoO₂Cl₂ → O–MoOCl₂(O[C₃H₉Si])*, where the inhibitor's group is in square brackets", "vibrations": "estimated", "over_its_transition_state_from_the_bound_molecule": {"log10_prefactor_per_second_at_400_C": 13.2, "log10_rate_constant_per_second": {"r²SCAN+rVV10": [-11.0, -5.6, -2.2], "rev-vdW-DF2": [-11.4, -5.9, -2.4], "optB88-vdW": [-12.0, -6.4, -2.8], "HSE06-D3(BJ)": [-13.8, -7.8, -4.0], "spread": [2.8, 2.2, 1.8]}}, "log10_rate_per_site_per_second_if_it_were_the_only_reaction": {"r²SCAN+rVV10": [-16.5, -12.8, -10.6], "rev-vdW-DF2": [-19.1, -14.8, -12.1], "optB88-vdW": [-17.3, -13.5, -11.0], "HSE06-D3(BJ)": [-18.2, -14.2, -11.6], "spread": [2.6, 2.0, 1.5]}}]}}, "notes_on_the_results": {"doubts": ["The crystal's own narrow channels run straight through the slab, to its held back. Its lowest empty level lies at its back."]}, "run_times": ["annealing of the layer with the learned potential PET-MAD and D3(BJ), 2 runs (174 to 186 atoms): 568 to 1,217 s each on 16 vCPUs (AMD EPYC).", "search for the precursor's poses on the layer with the learned potential PET-MAD and D3(BJ), 2 runs (179 to 191 atoms): 973 to 1,023 s each on 16 vCPUs (AMD EPYC).", "search for the precursor's reaction in the layer with the learned potential PET-MAD and D3(BJ), 4 runs (179 to 191 atoms): 2,996 to 5,354 s each on 16 vCPUs (AMD EPYC).", "r²SCAN+rVV10 relaxation of a molecule in the DFT code, with the learned potential PET-MAD choosing the steps, 2 runs (2 to 5 atoms): 15 to 22 s each on 8 vCPUs (AMD EPYC).", "r²SCAN+rVV10 single point of a molecule in the DFT code, with a search for lower electronic states, 2 runs (2 to 5 atoms): 16 to 33 s each on 8 vCPUs (AMD EPYC).", "r²SCAN+rVV10 relaxation, with the learned potential PET-MAD choosing the steps, 18 runs (174 to 191 atoms): 29 to 153 s each on 16 vCPUs (AMD EPYC, Intel Xeon).", "anneals by molecular dynamics, and relaxations with a learned potential, and not DFT, 6 runs (179 to 191 atoms): 113 to 197 s each on one shared H100.", "r²SCAN+rVV10 single point, with a search for lower electronic states, 14 runs (174 to 191 atoms): 67 to 538 s each on 16 vCPUs (AMD EPYC).", "r²SCAN+rVV10 held relaxation, with the learned potential PET-MAD choosing the steps (191 atoms): 78 s on 16 vCPUs (AMD EPYC).", "r²SCAN+rVV10 search for a saddle in the DFT code, with the learned potential PET-MAD choosing the steps, 6 runs (179 to 191 atoms): 107 to 454 s each on 16 vCPUs (AMD EPYC, Intel Xeon).", "rev-vdW-DF2 single point, with a search for lower electronic states, 2 runs (174 to 186 atoms): 64 to 77 s each on 16 vCPUs (AMD EPYC).", "optB88-vdW single point, with a search for lower electronic states, 2 runs (174 to 186 atoms): 57 to 73 s each on 16 vCPUs (AMD EPYC).", "HSE06-D3(BJ) single point, with a search for lower electronic states, 2 runs (174 to 186 atoms): 15 to 29 s each on one H200.", "rev-vdW-DF2 single point of a molecule in the DFT code, with a search for lower electronic states, 2 runs (2 to 5 atoms): 15 to 16 s each on 8 vCPUs (AMD EPYC).", "optB88-vdW single point of a molecule in the DFT code, with a search for lower electronic states, 2 runs (2 to 5 atoms): 11 to 15 s each on 8 vCPUs (AMD EPYC).", "HSE06-D3(BJ) single point of a molecule in the DFT code, with a search for lower electronic states, 2 runs (2 to 5 atoms): 14 to 23 s each on 8 vCPUs (AMD EPYC).", "rev-vdW-DF2 single points on 5 structures in the DFT code, with a search for lower electronic states (191 atoms): 558 s on 16 vCPUs (AMD EPYC).", "optB88-vdW single points on 5 structures in the DFT code, with a search for lower electronic states (191 atoms): 410 s on 16 vCPUs (AMD EPYC).", "HSE06-D3(BJ) single points on 5 structures in the DFT code, with a search for lower electronic states (191 atoms): 84 s on one H200.", "rev-vdW-DF2 single points on 6 structures in the DFT code, with a search for lower electronic states (179 atoms): 435 s on 16 vCPUs (AMD EPYC).", "optB88-vdW single points on 6 structures in the DFT code, with a search for lower electronic states (179 atoms): 476 s on 16 vCPUs (AMD EPYC).", "HSE06-D3(BJ) single points on 6 structures in the DFT code, with a search for lower electronic states (179 atoms): 89 s on one H200.", "r²SCAN+rVV10 force constants by finite differences in the DFT code, 2 runs (174 to 179 atoms): 327 to 634 s each on 16 vCPUs (AMD EPYC).", "r²SCAN+rVV10 force constants by finite differences in the DFT code (5 atoms): 143 s on 8 vCPUs (AMD EPYC)."]}